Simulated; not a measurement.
{"formula": "PdAuF4", "space_group": "C2/c", "property": "relaxed structure and formation energy", "method": {"name": "r²SCAN", "program": "dft", "known_error": "On oxides and halides in our tests, it missed measured formation enthalpies by 0.07 eV per atom and volumes by 1% on average. Its competing phases and elements may have used any of our builds. Put on one zero, their energies agreed within 0.13 meV per atom in nine of ten, but about one magnetic run in fifty ended in another state."}, "notes": ["A learned potential took the relaxation's first steps, and DFT finished it. No distortion of lower symmetry was looked for, except any that an order of spins or orbitals brings, so the crystal may be unstable against one.", "The values with spin–orbit coupling rest on a further run, with no atom moved and the spins started along c. All the others leave it out.", "The hull is built from a list of measured and predicted phases of these elements, in the same method. Most of those were relaxed by a learned potential and then loosely by DFT, which in a few left the potential's cell as it was.", "In our tests the cohesive energies of 22 transition metals missed by 0.4 eV per atom on average, and a compound carries its elements' errors in proportion.", "The states at the Fermi level are averaged over about 0.1 eV.", "A label such as F1 counts that element's sites, in the structure's order.", "The formation energy is relative to fcc Pd (ferromagnetic in r²SCAN, unlike the real metal; the moments lower that metal by about 10 meV per Pd atom), fcc Au and F₂ molecules.", "Our list of phases has no other structure of this formula, so none was compared.", "Without a U, r²SCAN can turn an insulating oxide or halide with moments into a metal.", "r²SCAN can give a metal moments that are too large, or that the real one lacks, and can choose the wrong order."], "structure": {"cell": {"a": 7.008, "b": 12.857, "c": 5.419, "beta": 128.07}, "sites": [["Pd", "4e", 0, 0.3109, 0.25], ["Au", "4a", 0, 0, 0], ["F", "8f", 0.1842, 0.4237, 0.2124], ["F", "8f", 0.1992, 0.1993, 0.249]], "relaxed_in": "r²SCAN", "before_relaxation": {"source": "a calculated one from the Alexandria database", "space_group": "C2/c", "cell": {"a": 7.177, "b": 12.354, "c": 5.561, "beta": 124.46}, "sites": [["Pd", "4e", 0, 0.315, 0.25], ["Au", "4a", 0, 0, 0], ["F", "8f", 0.1858, 0.4334, 0.2226], ["F", "8f", 0.2087, 0.201, 0.2762]]}}, "values": {"formation_energy_eV_per_atom": -1.153, "energy_above_hull_meV_per_atom": 95, "cohesive_energy_eV_per_atom": 2.99, "band_gap_eV": 0.0, "states_at_fermi_level_per_eV_per_atom": 0.31, "unenhanced_sommerfeld_coefficient_mJ_per_K2_per_mol_of_atoms": 0.73, "density_g_per_cm3": 6.55, "volume_Å3_per_atom": 16.02, "magnetic_order": "antiferromagnetic", "kind_of_order_is_decided_in_this_method": true, "net_moment_μB_per_formula_unit": 0.0, "formation_energy_with_spin_orbit_eV_per_atom": -1.155, "band_gap_with_spin_orbit_eV": 0.0, "states_at_fermi_level_with_spin_orbit_per_eV_per_atom": 0.33, "dimensions_of_bonding": 3, "is_polar": false, "nearest_neighbours_Å": {"Pd–F": 2.0, "Au–F": 2.01}, "neighbours": {"Pd": "6 F (2 at 2.00, 2 at 2.03 and 2 at 2.19 Å) [PdF₆ octahedron, angles 80 to 96°]", "Au": "2 F at 2.01 Å (180° apart) and 2 Au at 2.71 Å [2 more F at 2.83 Å]", "F1": "1 Au at 2.01 Å and 1 Pd at 2.03 Å (Au–F–Pd 137°)", "F2": "2 Pd at 2.00 and 2.19 Å (100° apart)"}, "shortest_distances_of_other_pairs_Å": {"Pd–Pd": 3.22, "Pd–Au": 3.76}, "lowest_mixture_of_other_formulas": [{"formula": "PdF3", "space_group": "R-3", "share_of_atoms": 0.667, "formation_energy_eV_per_atom": -1.483, "structure_is_from": "our own calculations"}, {"formula": "Au3F8", "space_group": "P2_1/c", "share_of_atoms": 0.229, "formation_energy_eV_per_atom": -1.132, "structure_is_from": "the Materials Project"}, {"formula": "Au", "share_of_atoms": 0.104}], "energy_above_that_mixture_meV_per_atom": 95}, "notes_on_the_results": {"notes": ["Through its 6 F, Pd shares edges with 2 Pd. That count leaves out Au."]}, "run_times": {"relaxation_and_ground_state": ["The learned potential PET-MAD, first guess at the structure, which DFT may not use (12 atoms): 18 s on 4 vCPUs (AMD EPYC).", "r²SCAN single point, 2 runs (12 atoms): 11 s (48 k-points, spin-polarised) and 12 s (144 k-points, light settings) on 4 vCPUs (AMD EPYC).", "r²SCAN single point, 24 runs (spin-polarised): from 5 s (12 atoms, 144 k-points, light settings) to 62 s (24 atoms, 240 k-points) on 16 vCPUs, summing to 7.6 min.", "r²SCAN relaxation, 9 runs: from 13 s (12 atoms, 192 k-points, 7 steps) to 2.5 min (24 atoms, 240 k-points, spin-polarised, 7 steps) on 16 vCPUs (AMD EPYC), summing to 7.3 min.", "r²SCAN single point with band energies (24 atoms, 240 k-points, bands at 218 k-points, spin-polarised): 1.9 min on 16 vCPUs (AMD EPYC).", "r²SCAN single point with density of states (24 atoms, 56 k-points, 448-point k-mesh for the density of states, spin-polarised): 45 s on 16 vCPUs (AMD EPYC).", "r²SCAN+SOC single point with density of states (24 atoms, 56 k-points, 448-point k-mesh for the density of states): 3.0 min on 16 vCPUs (AMD EPYC).", "Together these used 5.5 vCPU-hours."]}}